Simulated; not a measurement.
{"formula": "Mg14ZnNiO16", "space_group": "P4/mmm", "property": "dielectric response", "method": {"name": "r²SCAN+U (U = 2.4 eV on Ni) finite displacements for the vibrations and the Born charges, by forces and Berry phases, and HSE06 perturbation theory for the electronic permittivity, at 0 K, in its magnetic order and averaged over that order's domains", "program": "dft", "known_error": "In our tests of this method on magnetic insulators in which HSE06 gave a value, most of them with a U, the electronic permittivity was typically 5% from the measured one (12 crystals, whose mean errors reached 10%), and the static one typically 7% (15, many measured at room temperature, whose mean errors reached 21%)."}, "notes": ["Perturbation theory here doesn't take r²SCAN with spin, so the electronic permittivity is HSE06's, on the same structure.", "But for a few atoms, the crystal's cell is nearly 16 copies of a smaller one. The smaller cell's bands and phonon branches are folded into this one's zone, so a gap may be direct, or a state or mode lie at Γ, only by that folding.", "The indices and the reflectance, at normal incidence, hold well below the gap and above the vibrations, and the polarisability is by Clausius and Mossotti's relation. A single permittivity is a mean over directions, and the single index and the reflectance follow from the mean electronic permittivity. The principal indices are listed lowest first, and the birefringence is their spread.", "Tensors have x along a and y in the plane of a and b, and a Born tensor is that of the atom at its site's listed position, with a row for each direction of the field. An element's sites are numbered in the structure's order.", "The listed frequencies are harmonic, at Γ and transverse, with each degenerate set given once. Stability away from Γ wasn't calculated.", "The remaining notes are on the crystal's structure and ground state.", "In our tests on oxides of divalent Mn or Ni, the gap in r²SCAN with a U was mostly too narrow, by up to 1.8 eV.", "r²SCAN+U can choose the wrong magnetic order, or give one to a crystal that really has none."], "structure": {"cell": {"a": 8.413, "c": 4.208}, "sites": [["Mg", "2e", 0, 0.5, 0.5], ["Mg", "4k", 0.2505, 0.2505, 0.5], ["Mg", "4l", 0.2501, 0, 0], ["Mg", "4n", 0.251, 0.5, 0], ["Zn", "1b", 0, 0, 0.5], ["Ni", "1d", 0.5, 0.5, 0.5], ["O", "1a", 0, 0, 0], ["O", "1c", 0.5, 0.5, 0], ["O", "2f", 0, 0.5, 0], ["O", "4j", 0.25, 0.25, 0], ["O", "4m", 0.2532, 0, 0.5], ["O", "4o", 0.2492, 0.5, 0.5]], "relaxed_in": "r²SCAN+U (U = 2.4 eV on Ni)", "starting_structure": "a calculated one from the Materials Project"}, "values": {"static_permittivity": 10.3, "electronic_permittivity": 3.17, "ionic_permittivity": 7.16, "refractive_index": 1.78, "principal_refractive_indices": [1.774, 1.774, 1.79], "birefringence": 0.015, "reflectance_below_the_gap": 0.079, "electronic_polarisability_Å3_per_formula_unit": 29.8, "static_permittivity_tensor": [[10.3, 0, 0], [0, 10.3, 0], [0, 0, 10.4]], "electronic_permittivity_tensor": [[3.15, 0, 0], [0, 3.15, 0], [0, 0, 3.2]], "born_charges_e": [{"site": "Mg1", "mean": 2.09, "tensor": [[2.18, 0, 0], [0, 2.11, 0], [0, 0, 1.97]]}, {"site": "Mg2", "mean": 1.99, "tensor": [[1.99, 0.15, 0], [0.15, 1.99, 0], [0, 0, 1.98]]}, {"site": "Mg3", "mean": 1.99}, {"site": "Mg4", "mean": 1.99, "tensor": [[2.0, 0, 0], [0, 1.97, 0], [0, 0, 2.0]]}, {"site": "Zn", "mean": 2.24, "tensor": [[2.18, 0, 0], [0, 2.18, 0], [0, 0, 2.35]]}, {"site": "Ni", "mean": 1.87, "tensor": [[1.8, 0, 0], [0, 1.8, 0], [0, 0, 2.01]]}, {"site": "O1", "mean": -2.06, "tensor": [[-1.87, 0, 0], [0, -1.87, 0], [0, 0, -2.44]]}, {"site": "O2", "mean": -1.97, "tensor": [[-1.69, 0, 0], [0, -1.69, 0], [0, 0, -2.53]]}, {"site": "O3", "mean": -2.04, "tensor": [[-2.07, 0, 0], [0, -2.05, 0], [0, 0, -1.99]]}, {"site": "O4", "mean": -1.97, "tensor": [[-1.97, -0.05, 0], [-0.05, -1.97, 0], [0, 0, -1.97]]}, {"site": "O5", "mean": -2.05, "tensor": [[-2.21, 0, 0], [0, -1.97, 0], [0, 0, -1.96]]}, {"site": "O6", "mean": -1.99, "tensor": [[-2.24, 0, 0], [0, -1.86, 0], [0, 0, -1.87]]}], "infrared_active_frequencies_cm-1": [156, 166, 206, 207, 273, 278, 287, 302, 314, 334, 364, 367, 382, 388, 401, 410, 416, 420, 425, 437, 437, 446, 454, 455, 486, 495, 545, 547, 580, 603], "permittivity_that_each_adds": [0.05, 0.13, 0.07, 0.02, 0.02, 0.01, 0.0, 0.0, 0.02, 0.04, 0.15, 0.01, 1.03, 2.0, 3.26, 0.09, 0.21, 0.01, 0.02, 0.0, 0.01, 0.0, 0.0, 0.0, 0.0, 0.0, 0.01, 0.0, 0.0, 0.0], "other_optical_frequencies_cm-1": [208, 215, 216, 221, 263, 267, 287, 316, 323, 325, 329, 340, 347, 363, 372, 374, 375, 377, 381, 413, 417, 419, 419, 420, 423, 446, 447, 454, 455, 461, 498, 500, 502, 504, 587, 598, 627, 629], "highest_polar_longitudinal_frequency_cm-1": 707}, "ground_state": {"method": "r²SCAN+U", "program": "dft", "energy_above_hull_meV_per_atom": 7, "magnetic_order": "antiferromagnetic"}, "notes_on_the_results": {"notes": ["Of the 7.16 that the ions add to the mean permittivity, 3.26 comes from the vibration at 401 cm⁻¹ (kinetic energy 52% Mg and 48% O), 2.00 from that at 388 cm⁻¹ (59% O and 39% Mg) and 1.03 from that at 382 cm⁻¹ (49% O and 47% Mg). The lowest vibration that adds 0.1 or more is at 166 cm⁻¹ (69% Zn and 15% Mg), and adds 0.13. The polar vibrations' mean frequency, weighted by what each adds and taken over inverse squares, is 371 cm⁻¹.", "The lowest optical vibration's kinetic energy is 65% Zn and 18% Ni, and the highest one's 71% O and 29% Mg.", "The structure's symmetry forbids piezoelectricity.", "For comparison, the crystal was relaxed again and calculated wholly in PBEsol, with a U of 6.2 eV on Ni. Its volume there is 0.5% larger. Its gap on the k-mesh is then 3.66 eV. That gives a mean electronic permittivity of 3.49 and a static one of 11.1, with the lowest vibration at 150 cm⁻¹. That relaxation, and any run in PBEsol with phonons or Berry phases, count in this record's times, but not in its values."]}, "run_times": {"this_property": ["r²SCAN+U finite-difference Γ-point phonons with their ground state (64 atoms, 16 k-points, spin-polarised): 32 min on 16 vCPUs (Intel Xeon).", "r²SCAN+U single point with Berry-phase polarisation, 49 runs (64 atoms, 3×3×3 k-mesh, spin-polarised): 30 s to 2.6 min each on 16 vCPUs (Intel Xeon), summing to 56 min.", "HSE06 single point (64 atoms, 6 k-points, spin-polarised): 86 s on 16 vCPUs (Intel Xeon).", "HSE06 DFPT permittivity and Born charges with their ground state (64 atoms, 6 k-points, further k-points of its own for the field's response, spin-polarised): 20 min on 32 vCPUs (Intel Xeon).", "PBEsol+U single point (64 atoms, 16 k-points, spin-polarised): 27 s on 4 vCPUs (Intel Xeon).", "PBEsol+U single point (64 atoms, 90 k-points, spin-polarised): 38 s on 16 vCPUs (Intel Xeon).", "PBEsol+U relaxation (64 atoms, 16 k-points, spin-polarised, 5 steps): 19 s on 16 vCPUs (Intel Xeon).", "PBEsol+U single point with band energies, 3 runs (64 atoms, 90 k-points, spin-polarised): from 34 s (bands at 9 k-points) to 81 s (bands at 51 k-points) on 16 vCPUs (Intel Xeon), summing to 2.9 min.", "PBEsol+U DFPT Γ-point phonons, permittivity and Born charges with their ground state (64 atoms, 16 k-points, further k-points of its own for the field's response, spin-polarised): 14 min on 16 vCPUs (Intel Xeon).", "Together these used 39 vCPU-hours."]}}